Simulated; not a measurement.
{"material": "amorphous Hf₅₄Zr₂₆Al₁₅La₅ oxide", "nominal_atomic_percent": {"Al": 5.17, "Hf": 18.62, "La": 1.72, "O": 65.52, "Zr": 8.97}, "how_its_cells_were_made": "The learned potential PET-MAD-S 1.6 cooled 6 melts of about 100 atoms (starting temperature 4300 to 4500 K) at 94 to 99 K/ps, with its pressure corrected to DFT's, to 45% of their starting temperature, and then to 300 K in a few ps. VASP, in r²SCAN+rVV10 without spin, then relaxed each glass's atoms and volume at 0 K. Springs kept the hot anions from pairing. So fast a quench leaves more disorder than a real glass has, and the composition may really crystallise or unmix.", "cell": "Number 6 of 6. One cell's values scatter about the glass's.", "atoms_in_the_cell": {"Al": 6, "Hf": 19, "La": 2, "O": 68, "Zr": 9}, "structure": {"method": "A learned potential's quench, last relaxed in r²SCAN+rVV10 by our DFT code.", "cubic_cell_side_angstrom": 10.929, "positions_angstrom": {"Al": [[2.18, 3.91, 2.37], [9.25, 2.17, 6.06], [9.51, 1.15, 0.48], [5.05, 4.8, 4.16], [7.75, 6.09, 2.77], [0.96, 0.85, 6.56]], "Hf": [[3.24, 0.02, 8.65], [10.45, 5.44, 4.2], [6.07, 2.14, 7.21], [0.75, 8.82, 7.65], [2.93, 7.13, 5.29], [1.83, 7.38, 2.35], [8.19, 3.05, 2.95], [7.64, 10.59, 4.79], [3.33, 7.79, 9.86], [4.91, 4.74, 9.31], [3.84, 10.4, 5.5], [8.52, 4.28, 10.52], [0.3, 1.84, 9.01], [8.11, 5.07, 7.25], [3.21, 3.12, 6.23], [5.9, 8.2, 7.41], [5.32, 1.7, 3.85], [1.36, 5.0, 10.65], [0.55, 5.25, 7.57]], "La": [[5.35, 8.43, 2.8], [8.57, 10.37, 8.37]], "O": [[1.7, 5.54, 1.71], [8.83, 0.5, 6.22], [1.05, 6.8, 4.22], [2.49, 10.55, 1.28], [8.07, 6.32, 10.1], [10.82, 0.42, 1.63], [0.36, 8.84, 2.45], [6.85, 1.27, 8.82], [1.74, 7.09, 6.96], [0.08, 10.91, 7.82], [1.83, 7.92, 0.42], [4.65, 8.21, 0.36], [5.09, 3.3, 5.3], [2.2, 1.76, 7.47], [9.63, 2.52, 1.7], [2.17, 10.23, 6.76], [4.99, 1.65, 1.72], [7.86, 3.17, 6.57], [0.72, 0.72, 4.82], [7.05, 9.52, 6.5], [6.35, 1.12, 5.56], [4.16, 9.08, 8.47], [9.57, 5.09, 8.59], [5.16, 10.51, 3.95], [4.48, 3.42, 7.79], [2.5, 9.23, 4.36], [3.47, 1.43, 4.96], [10.72, 8.81, 5.91], [2.16, 2.06, 2.63], [0.8, 6.55, 9.22], [6.94, 6.56, 6.87], [9.98, 5.43, 6.14], [9.57, 2.54, 10.05], [10.29, 5.27, 0.18], [6.94, 8.8, 9.16], [1.92, 1.06, 9.99], [8.51, 4.84, 3.94], [6.08, 6.1, 3.43], [5.15, 6.8, 8.91], [7.43, 8.93, 3.64], [3.53, 7.12, 3.25], [9.5, 10.25, 3.72], [7.15, 2.85, 0.49], [9.41, 6.92, 3.06], [3.91, 4.22, 2.78], [1.01, 3.83, 9.01], [9.87, 8.63, 0.38], [3.92, 5.46, 5.39], [6.22, 3.51, 3.24], [1.66, 4.31, 6.22], [2.07, 3.34, 0.61], [9.58, 2.5, 4.37], [1.86, 9.37, 9.37], [9.91, 8.37, 8.47], [4.66, 3.17, 10.6], [7.35, 7.61, 1.51], [4.43, 0.43, 10.26], [7.81, 4.81, 1.54], [10.38, 0.2, 10.15], [7.94, 0.21, 0.41], [4.48, 8.37, 5.86], [6.95, 4.28, 8.85], [3.14, 5.69, 9.89], [5.64, 5.56, 0.16], [7.34, 1.2, 3.32], [10.67, 2.33, 7.04], [4.59, 0.56, 7.25], [0.64, 3.94, 3.39]], "Zr": [[0.21, 1.83, 3.11], [3.09, 1.46, 0.76], [5.54, 3.99, 1.34], [9.9, 7.08, 10.03], [0.85, 9.93, 0.38], [6.45, 7.46, 10.57], [6.28, 1.16, 10.79], [9.05, 8.78, 2.32], [0.47, 9.66, 4.35]]}}, "density": {"method": "The volume that VASP's r²SCAN+rVV10 gave after the learned potential's quench.", "known_error": "It was 4% from the measured density (root mean square) in 45 oxide glasses and dense films.", "g_per_cm3": 7.3}, "thermal_conductivity": {"method": "Calculated by the harmonic theory of Allen and Feldman, in r²SCAN+rVV10 without spin, by our plane-wave PAW DFT code. That relaxed the cell's atoms again at its volume, to 0.003 eV/Å, and found its force constants by perturbation theory, at 500 eV and Γ. They were interpolated to 4×4×4 wavevectors, with the long-ranged forces of the Born charges. A mode's diffusivity sums its couplings to the others by the heat flux, and we gave that sum's delta function a Gaussian's standard deviation of 1.1 meV, which is four spacings of the lower half of the modes. The modes have Bose–Einstein statistics, and the structure is frozen at every temperature. Anharmonicity, the long free paths of sound waves, any electrons' heat and a film's interfaces are left out.", "known_error": "It usually reads low, and it failed its check on films. For about 55 bulk oxide glasses at room temperature, it gave a median 0.8 of the measured value, and 0.65 to 1.1 for eight in ten. About a quarter of those were measured as diffusivities, which we multiplied by our own heat capacities. For 19 oxide and nitride films the median was 0.8 too, but that range was 0.5 to 1.6, and it predicted the changes between one laboratory's films no better than assuming none. In–Zn and In–Ga–Zn oxides read 0.45 to 0.75, and no oxide of Hf or Zr could be checked. Other temperatures are nearly unchecked, and the cold values can be much lower still, as Si₃N₄'s was at 100 K.", "at_300_k_w_per_m_k": 0.844, "along_x_y_and_z_at_300_k_w_per_m_k": [0.918, 0.794, 0.82], "by_temperature_w_per_m_k": {"100 K": 0.411, "150 K": 0.57, "200 K": 0.691, "250 K": 0.78, "300 K": 0.844, "400 K": 0.925, "500 K": 0.971, "600 K": 0.999}}, "dielectric_response": {"method": "Perturbation theory in r²SCAN+rVV10 by our DFT code, on a shifted 2×2×2 mesh, with the ions' part from the harmonic modes at Γ. One soft mode can dominate that part in a cell.", "known_error": "These weren't themselves checked against measurements. In 356 oxide cells both constants were a median 2% above those of a method in VASP, whose static constant erred by about 25% against measured oxides. That one was 1.6 to 1.8 times too high for five of nine films with much La or Zr, and only 0.4 to 0.6 of the four highest measured constants, those of Nb₂O₅, SrTa₂O₆, LaLuO₃ and a bismuth borate.", "electronic_dielectric_constant": 4.18, "static_dielectric_constant": 18.3, "mean_born_charges_e": {"Al": 2.94, "Hf": 4.95, "La": 4.32, "O": -2.43, "Zr": 4.96}}, "run_times": ["r²SCAN+rVV10 relaxation, perturbation theory with a field and Allen–Feldman sums in our DFT code (104 atoms): 748 s on 16 vCPUs (AMD EPYC)."]}